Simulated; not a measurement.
{"formula": "SrNi4Bi12", "space_group": "Im-3", "property": "electric field gradients and quadrupole couplings", "method": {"name": "r²SCAN+rVV10", "program": "our DFT code", "known_error": "In our tests on 74 crystals, 83 quadrupole couplings of various elements lay typically 10% from the measured ones, and within 25% four times in five, though small ones can be far off."}, "notes": ["The gradients are for atoms at rest. Vzz is the tensor's principal value of largest size. A coupling is the size of eQVzz/h, for the isotope's tabulated quadrupole moment Q (Stone, IAEA, INDC(NDS)-0833, 2021, and for Bi arXiv:2503.19488). The gradients are calculated with harder PAW data than usual, which can change the gradients at elements other than Bi by about a tenth.", "Spin–orbit coupling is left out, which can move the gradients at and beside Bi. In our tests it moved some heavy elements' by next to nothing, and Bi's in Bi₂Se₃ by over half.", "The gradient at Ni is less sure than the known error says. In our repeats of gradients over 0.3 × 10²¹ V/m² that passed our other checks, our DFT code's and VASP's sizes differed by over a quarter at 17 of 48 sites of Ni and 12 of 44 of Ir, against 4% of all others."], "caution": "Some of these results are doubtful; see the notes after them.", "values": {"sites": {"Sr": {"Vzz_1e21_V_per_m2": 0.0}, "Ni": {"Vzz_1e21_V_per_m2": -0.79, "asymmetry": 0.0, "isotope": "61Ni", "quadrupole_coupling_size_MHz": 3.08, "highest_NQR_line_MHz": 1.54}, "Bi": {"Vzz_1e21_V_per_m2": -20.9, "asymmetry": 0.56, "Vzz_axis": "along ⟨100⟩", "isotope": "209Bi", "quadrupole_coupling_size_MHz": 213, "highest_NQR_line_MHz": 34.6}}}, "structure": {"cell": {"a": 9.632}, "sites": [["Sr", "2a", 0, 0, 0], ["Ni", "8c", 0.25, 0.25, 0.25], ["Bi", "24g", 0, 0.1644, 0.3333]], "relaxed_in": "r²SCAN+rVV10", "starting_structure": "a calculated one from the Alexandria database"}, "ground_state": {"method": "r²SCAN+rVV10", "program": "our DFT code", "energy_above_hull_meV_per_atom": 10, "magnetic_order": "none"}, "notes_on_the_results": {"notes": ["By Löwdin's projections, Bi's p orbital along the axis of Vzz holds 1.14 electrons, and the two across it 1.05 each on average. These counts move charge from anions to cations, so they compare only between sites with like neighbours, and to about 0.03 electron. In our tests an imbalance of under 0.2 electron followed the gradient poorly.", "At Ni, a coarser mesh of k-points may change the gradient by up to a quarter, or by 0.04 × 10²¹ V/m² where it is small."]}, "run_times": {"this_property": ["Our DFT code, r²SCAN+rVV10 single point with electric field gradients, 2 runs (17 atoms, 800 eV cutoff): 43 s (6×6×6 k-mesh) and 65 s (8×8×8 k-mesh) on 16 vCPUs (Intel Xeon).", "Our DFT code, r²SCAN+rVV10 single point (17 atoms, 6×6×6 k-mesh): 13 s on 16 vCPUs (Intel Xeon).", "Together these used 32 vCPU-minutes."]}}